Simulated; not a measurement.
{"formula": "IrZnGa2", "space_group": "Cmcm", "property": "orbital make-up of the electronic states", "method": {"name": "r²SCAN, with Löwdin's projections of the states", "program": "our DFT code", "known_error": "In our tests on 61 crystals, our DFT code and VASP agreed within 0.05 eV on a centre and 1 point on a share nine times in ten, but another choice of orbitals often changes a share by 10 to 60% of itself, and typically moves a centre by 0.1 eV, or by 0.3 for an early metal's d and 0.7 for a metal's p."}, "notes": ["Our DFT code projects the states on free atoms' orbitals, made orthogonal by Löwdin's method, and our own script averages over energy, so counts and shares are approximate.", "A shell's centre is the mean energy of the middle 80% of its filled states, over all its element's atoms, and its marks are the means around their 10% and 90% points. Its count includes its share of the bonds, so a formally empty shell has one too.", "In our tests against measurement (in arXiv:1505.05245 and arXiv:2007.11150), r²SCAN put the d states of Zn and Cd 1.6 to 3.2 eV too high.", "Energies are from the Fermi level, and states are counted down to −12 eV, or −17 for Zn 3d, Ga 4s and Ga 4p. A shell may have gaps between its marks, so its centre is a mean and needn't be a level. Weight in a distant band can pull a mark far out, and the centre too.", "Densities of states are of both spins, and are converged to about 5%, except beside narrow peaks and in dips. Those at the Fermi level are averaged over about 0.1 eV, so beside a steep edge they take in its tail.", "The rest of the states lies in shells that aren't named, such as most elements' outer s, or in no orbital, as between the atoms. Most metals' empty p shells aren't projected on, so their neighbours' counts and shares take in part of that weight.", "These states are calculated without spin–orbit coupling, which would split Ir 5d."], "caution": "The crystal's structure or ground state is in some doubt; see the notes after the results.", "values": {"filled_shells": {"Ir 5d": {"electrons_per_atom": 8.2, "centre_eV": -3.12, "lower_mark_eV": -5.7, "upper_mark_eV": -1.4}, "Zn 3d": {"electrons_per_atom": 10.0, "centre_eV": -7.44, "lower_mark_eV": -7.8, "upper_mark_eV": -6.8}, "Ga 4s": {"electrons_per_atom": 1.1, "centre_eV": -6.78, "lower_mark_eV": -10.4, "upper_mark_eV": -2.1}, "Ga 4p": {"electrons_per_atom": 2.4, "centre_eV": -4.23, "lower_mark_eV": -8.9, "upper_mark_eV": -0.7}}, "states_at_the_fermi_level_per_eV_per_atom": 0.35, "mean_states_per_eV_per_atom_in_ranges_from_the_fermi_level": {"−1.5 to 0 eV": 0.36, "−0.3 to 0 eV": 0.35, "0 to 0.3 eV": 0.33, "0 to 1.5 eV": 0.24}, "shares_at_the_fermi_level_percent": {"Ga 4p": 44, "Ir 5d": 36, "Ga 4s": 5, "Zn 3d": 1, "the rest": 13}, "states_at_the_fermi_level_per_eV_per_atom_of_its_element": {"Ir 5d": 0.5, "Zn 3d": 0.014, "Ga 4s": 0.038, "Ga 4p": 0.31}}, "structure": {"cell": {"a": 3.097, "b": 9.484, "c": 8.234}, "sites": [["Ir", "4c", 0, 0.2384, 0.25], ["Zn", "4c", 0, 0.9625, 0.25], ["Ga", "8f", 0, 0.3657, 0.5325]], "relaxed_in": "r²SCAN", "starting_structure": "a calculated one from the Alexandria database"}, "ground_state": {"method": "r²SCAN", "program": "our DFT code", "energy_above_hull_meV_per_atom": 96, "magnetic_order": "none"}, "notes_on_the_results": {"notes": ["Within 1.5 eV of the Fermi level the density of states, per eV and atom and averaged over about 0.1 eV, is highest (0.60) at the lower end of that range. Within 1.5 eV of the Fermi level it is lowest (0.17) at +1.35 eV.", "The remaining notes are on the crystal's structure and ground state.", "The crystal lies 96 meV per atom above another structure of this formula, one from our own calculations in space group P4_2/mnm."]}, "run_times": {"this_property": ["Our DFT code, r²SCAN single point with density of states (8 atoms, 720 k-points, 3,872-point k-mesh for the density of states): 31 s on 16 vCPUs (AMD EPYC)."]}}